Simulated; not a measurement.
{"series": "Guests making the same hops into vacancies of amorphous Ru₈₀P₂₀, in which only the guest changes", "guest": "Ru", "host": "amorphous Ru₈₀P₂₀", "what": "One Ru atom on a site of Ru, hopping into a vacancy of that site's element beside it. A real glass needn't diffuse by vacancies, which can close up, above all when it's warm.", "method": "Plane-wave PAW DFT in our DFT code, in neutral cells at the host's own lattice, with a Gaussian smearing of 0.1 eV and no vibrational terms. r²SCAN relaxed the atoms to about 0.025 eV/Å, and ran climbing-image elastic bands to 0.06, at the one k-point (¼, ¼, ¼) and without the program's default test that a top has only one unstable direction. Its energies are single points with a search for lower electronic states, on a shifted 2×2×2 mesh, with a smooth cutoff centred on 510 eV, and are extrapolated to no smearing. PBEsol and RPBE have the same structures, scaled to the host's volume in that functional, with no relaxation or search of their own, so a very low barrier can come out negative. They start from r²SCAN's state, or for a foreign guest from V to Ni afresh, with a moment on it.", "search": "The learned potential PET-MAD-S 1.6 tried 96 random vacancies, each with up to three of its nearest like atoms. 89 stayed open at both ends of a hop with a barrier, and each took its easiest such hop. r²SCAN ran 12 of them for the host's own atom, and these are among those that it confirmed. So they aren't a fair sample of all its sites, and probably favour that atom over a guest. A guest starts from that atom's band. The potential also relaxed three bowed paths for it, and r²SCAN ran the lowest that went another way, if that was about as low. Other neighbours' hops, and the vacancy's way back round the guest, weren't tried.", "definitions": "The substitution energy is that of exchanging a host atom for the guest, with both elements as reservoirs. It and the binding count from any lower state to which the host relaxed once its atom was put back (host_settled_by_eV). A vacancy's formation energy is against its own element too. The binding is positive where the guest makes the vacancy cheaper to form. The barrier is the path's top over its start. The activation over the host's own atom is the guest's barrier, less that atom's on the same hop and less the binding. An element's reference is its crystal, relaxed in each functional: hexagonal close-packed Ru. A rate is (kT/h) exp(−barrier/kT), with that prefactor assumed, for a guest that is already at the start. It ignores the hop back, and so is no rate of diffusion. Neighbours lie within 0.45 Å of the sum of the two covalent radii. Charges and volumes are Bader's, and are null where the program warned of unstable basins at or beside the guest, and for Be, whose charges proved erratic. Moments are Hirshfeld's, and in a host that is otherwise no magnet a small one on the cell alone may be an artefact. atoms_near lists those within 3.6 Å of the guest, by their x, y and z from it in Å. band is at the one k-point, and gives each image's distance of the guest from its start in Å, and its energy in eV. Of the other bands, an unfinished one was usually stopped as too high, so its top is no saddle, and one to no well ends under 0.05 eV below its top. band's_warnings are the program's own codes. estimated_change_at_a_relaxed_volume_eV comes from the pressures and the bulk modulus, and isn't included in any value.", "lab_check": "This missed its check. In 16 cases in Pd–Cu–Si and Fe–Ni–B glasses, changes between guests in the main method's mean activation over the host's own atom were set against those in measured activation energies of diffusion (as tabulated by Faupel et al., Rev. Mod. Phys., 2003). They were off by a mean of 0.92 eV, or 105% of their measured size, and 20 of the 45 over 0.3 eV had the right sign. No barrier, binding, substitution energy or vacancy's energy was checked by itself.", "known_errors": "Sites differ, and one guest's barriers in one host scatter by a median 60% of their mean. A missed path leaves a barrier too high. Twice as many bowed paths from another seed moved 48 barriers by a mean of 0.000 eV (0.0% of their mean size). Going from the one k-point to the mesh moved 1309 barriers of voids and vacancies by a mean of 0.05 eV (5% of their mean size), and a 3×3×3 mesh then moved 16 voids' barriers by a mean of 0.02 eV (1% of their mean size). VASP's r²SCAN, on the same structures, differed from 23 barriers by a mean of 0.005 eV (0.5% of their mean size). The test of a top's order left 13 voids' barriers unchanged, 12 of them in metallic glasses. Three more, in trial cells of nitrides, gave no comparison, as the repeat found a lower start. No larger cell was tried.", "the_host": {"cells": "3 periodic cells with no surface, chosen from four or five for a low energy and no strong Bragg peak, though so small a cell can be partly ordered or demixed. Learned potentials quenched them from the melt (NEP89, under 1 GPa, at about 2 and 40 K/ps). The learned PET-MAD-S 1.6 annealed each briefly and kept whichever of 500 or more local disturbances, swaps of unlike atoms among them, lowered it, and r²SCAN relaxed it to about zero stress. Such a glass can still settle further, and a deposited film can be more porous, less pure or crystalline.", "atoms_in_a_cell": {"P": 20, "Ru": 80}, "in_r²SCAN_without_spin": {"density_g_cm3": 10.66, "one_cell's_rough_bulk_modulus_GPa": 290, "states_at_the_Fermi_level_per_eV_and_atom": 0.82, "mean_Bader_charges_e": {"P": -0.18, "Ru": 0.04}}}, "over_the_hops": {"on_Ru_sites": {"barrier_eV": {"count": 4, "mean": {"r²SCAN": 0.98, "PBEsol": 0.96, "RPBE": 0.91}, "r²SCAN's_range": [0.57], "r²SCAN's_standard_error": 0.25, "methods'_agreement_beyond_0.05_eV": {"on_each_member's_sign": {"agree": 4, "disagree": 0}, "on_each_pair's_order": {"agree": 6, "disagree": 0}}}}}, "hops": [{"hop": 1, "cell": 1, "between_sites_of": "Ru", "barrier_eV": {"PBEsol": 1.78, "RPBE": 1.57}, "end_over_start_eV": {"r²SCAN": -0.14, "PBEsol": -0.16, "RPBE": -0.14}, "vacancy's_formation_energy_with_no_guest_eV": {"r²SCAN": 1.56, "PBEsol": 1.79, "RPBE": 1.5}, "log10_of_the_hop's_rate_per_s": {"100 °C": {"r²SCAN": -9.7, "PBEsol": -11.2, "RPBE": -8.3, "spread": 2.9}, "400 °C": {"r²SCAN": 0.6, "PBEsol": -0.2, "RPBE": 1.4, "spread": 1.6}}, "in_r²SCAN": {"at_the_start": {"neighbours": {"P": {"count": 1, "shortest_Å": 2.31, "mean_Å": 2.31}, "Ru": {"count": 10, "shortest_Å": 2.55, "mean_Å": 2.78}}, "charge_e": 0.02, "volume_Å³": 15.1, "moment_μB": 0.0, "atoms_near": "P 0.51 -1.61 -1.58; Ru -1.13 1.76 -1.45; Ru 1.17 0.15 2.31; Ru -1.95 1.45 1.00; Ru 1.75 -1.95 0.52; Ru 1.31 1.32 -1.92; Ru -0.75 -2.48 0.99; Ru 2.73 0.56 0.03; Ru -1.57 -0.74 -2.26; Ru -2.82 -1.06 0.26; Ru -1.55 -0.40 2.87; P -0.29 1.85 2.73; Ru 2.73 -1.06 -2.09"}, "at_the_top": {"neighbours": {"P": {"count": 2, "shortest_Å": 2.26, "mean_Å": 2.52}, "Ru": {"count": 6, "shortest_Å": 2.48, "mean_Å": 2.59}}, "charge_e": 0.1, "volume_Å³": 15.1, "moment_μB": 0.5, "cell's_moment_μB": 1.0, "moment's_size_in_each_method_μB": {"r²SCAN": 0.5, "PBEsol": 0.0, "RPBE": 0.0}, "atoms_near": "P 0.08 -1.56 -1.64; Ru -1.58 0.81 -1.73; Ru 0.75 -0.81 2.24; Ru 2.52 -0.30 -0.19; Ru -2.46 0.50 0.71; Ru 1.14 0.53 -2.29; P -0.76 0.86 2.52; Ru 1.17 -2.51 0.19; P 0.77 3.28 0.33; Ru 2.48 1.31 1.97; Ru -1.70 3.13 -0.02; Ru 2.69 2.31 -0.50; Ru -2.02 -1.29 2.66"}, "moving_most_across_the_top": "the guest", "at_the_end": {"neighbours": {"P": {"count": 2, "shortest_Å": 2.35, "mean_Å": 2.42}, "Ru": {"count": 10, "shortest_Å": 2.61, "mean_Å": 2.78}}, "charge_e": 0.01, "volume_Å³": 14.9, "moment_μB": 0.0}, "jump_Å": 2.26, "neighbours_left_behind": 6, "other_atoms_that_moved_over_1_Å": [], "band": [[0.0, 0.0], [0.1, 0.05], [0.4, 0.48], [0.7, 1.22], [1.0, 1.65], [1.5, 1.18], [2.0, 0.23], [2.2, -0.05], [2.3, -0.02], [2.3, -0.01], [2.3, -0.08]], "moved_with_spin": false, "rise_in_the_cell's_pressure_from_start_to_top_GPa": 0.81, "estimated_change_at_a_relaxed_volume_eV": {"barrier": 0.01}}}, {"hop": 2, "cell": 1, "between_sites_of": "Ru", "barrier_eV": {"r²SCAN": 0.57, "PBEsol": 0.5, "RPBE": 0.5}, "end_over_start_eV": {"r²SCAN": 0.06, "PBEsol": 0.02, "RPBE": 0.02}, "vacancy's_formation_energy_with_no_guest_eV": {"r²SCAN": 1.53, "PBEsol": 1.74, "RPBE": 1.46}, "log10_of_the_hop's_rate_per_s": {"100 °C": {"r²SCAN": 5.2, "PBEsol": 6.2, "RPBE": 6.2, "spread": 1.0}, "400 °C": {"r²SCAN": 8.9, "PBEsol": 9.4, "RPBE": 9.4, "spread": 0.5}}, "in_r²SCAN": {"at_the_start": {"neighbours": {"Ru": {"count": 10, "shortest_Å": 2.55, "mean_Å": 2.74}}, "charge_e": 0.07, "volume_Å³": 16.2, "moment_μB": 0.1, "cell's_moment_μB": 0.7}, "at_the_top": {"neighbours": {"P": {"count": 1, "shortest_Å": 2.48, "mean_Å": 2.48}, "Ru": {"count": 9, "shortest_Å": 2.58, "mean_Å": 2.87}}, "charge_e": 0.17, "volume_Å³": 16.6, "moment_μB": 0.9, "cell's_moment_μB": 1.5, "moment's_size_in_each_method_μB": {"r²SCAN": 0.9, "PBEsol": 0.0, "RPBE": 0.0}, "atoms_near": "P 0.18 0.07 -2.48; Ru -0.56 -1.64 1.92; Ru 0.36 0.72 2.55; Ru -1.16 1.80 -1.68; Ru 0.47 2.68 0.21; Ru 0.48 -2.04 -1.83; Ru -1.80 -2.24 -0.34; Ru 2.28 -0.81 1.77; Ru 1.66 1.80 -2.01; P 0.28 -3.22 0.26; Ru -2.96 -0.07 -1.48; Ru -2.94 1.75 0.30; Ru 2.48 -2.52 -0.23; Ru 3.55 0.14 -0.30"}, "moving_most_across_the_top": "the guest", "at_the_end": {"neighbours": {"P": {"count": 1, "shortest_Å": 2.45, "mean_Å": 2.45}, "Ru": {"count": 11, "shortest_Å": 2.63, "mean_Å": 2.89}}, "charge_e": 0.1, "volume_Å³": 16.2, "moment_μB": 0.0}, "jump_Å": 2.33, "neighbours_left_behind": 6, "other_atoms_that_moved_over_1_Å": [], "band": [[0.0, 0.0], [0.2, 0.11], [0.6, 0.39], [1.0, 0.52], [1.4, 0.55], [1.9, 0.39], [2.3, 0.08], [2.3, 0.03]], "moved_with_spin": false, "rise_in_the_cell's_pressure_from_start_to_top_GPa": -0.78, "estimated_change_at_a_relaxed_volume_eV": {"barrier": -0.02}}}, {"hop": 3, "cell": 2, "between_sites_of": "Ru", "barrier_eV": {"r²SCAN": 0.67, "PBEsol": 0.65, "RPBE": 0.62}, "end_over_start_eV": {"r²SCAN": -0.21, "PBEsol": -0.16, "RPBE": -0.17}, "vacancy's_formation_energy_with_no_guest_eV": {"r²SCAN": 1.16, "PBEsol": 1.36, "RPBE": 1.12}, "log10_of_the_hop's_rate_per_s": {"100 °C": {"r²SCAN": 3.8, "PBEsol": 4.1, "RPBE": 4.5, "spread": 0.7}, "400 °C": {"r²SCAN": 8.1, "PBEsol": 8.3, "RPBE": 8.5, "spread": 0.4}}, "in_r²SCAN": {"at_the_start": {"neighbours": {"P": {"count": 2, "shortest_Å": 2.3, "mean_Å": 2.63}, "Ru": {"count": 9, "shortest_Å": 2.58, "mean_Å": 2.82}}, "charge_e": 0.05, "volume_Å³": 15.7, "moment_μB": 0.0, "atoms_near": "P 0.68 2.17 0.31; Ru 2.52 0.03 0.54; Ru -0.23 -2.45 -0.97; Ru -1.11 -0.37 -2.38; Ru -1.66 -1.59 1.33; Ru -2.36 1.17 -0.63; Ru 1.09 -2.02 1.50; P -2.60 -1.21 -0.73; Ru -0.48 2.06 -2.11; Ru 0.82 1.50 2.56; Ru -1.32 2.76 1.29; Ru 2.10 2.32 -1.37; Ru -0.76 -0.55 3.45; P 0.78 -1.78 -3.00; Ru 1.33 0.51 -3.29"}, "at_the_top": {"neighbours": {"P": {"count": 2, "shortest_Å": 2.29, "mean_Å": 2.42}, "Ru": {"count": 8, "shortest_Å": 2.43, "mean_Å": 2.71}}, "charge_e": 0.07, "volume_Å³": 14.8, "moment_μB": 0.0}, "moving_most_across_the_top": "the guest", "at_the_end": {"neighbours": {"P": {"count": 2, "shortest_Å": 2.26, "mean_Å": 2.29}, "Ru": {"count": 8, "shortest_Å": 2.49, "mean_Å": 2.76}}, "charge_e": -0.02, "volume_Å³": 14.8, "moment_μB": 0.0}, "jump_Å": 2.3, "neighbours_left_behind": 7, "other_atoms_that_moved_over_1_Å": [], "band": [[0.0, 0.0], [0.3, 0.05], [0.7, 0.14], [1.1, 0.41], [1.4, 0.61], [1.6, 0.38], [1.9, 0.05], [2.1, -0.18], [2.3, -0.28]], "moved_with_spin": false, "rise_in_the_cell's_pressure_from_start_to_top_GPa": 0.18, "estimated_change_at_a_relaxed_volume_eV": {"barrier": 0.01}}}, {"hop": 4, "cell": 3, "between_sites_of": "Ru", "barrier_eV": {"r²SCAN": 1.0, "PBEsol": 0.92, "RPBE": 0.97}, "end_over_start_eV": {"r²SCAN": -0.59, "PBEsol": -0.81, "RPBE": -0.61}, "vacancy's_formation_energy_with_no_guest_eV": {"r²SCAN": 1.51, "PBEsol": 1.84, "RPBE": 1.46}, "log10_of_the_hop's_rate_per_s": {"100 °C": {"r²SCAN": -0.6, "PBEsol": 0.5, "RPBE": -0.2, "spread": 1.1}, "400 °C": {"r²SCAN": 5.7, "PBEsol": 6.3, "RPBE": 5.9, "spread": 0.6}}, "in_r²SCAN": {"at_the_start": {"neighbours": {"P": {"count": 2, "shortest_Å": 2.26, "mean_Å": 2.59}, "Ru": {"count": 11, "shortest_Å": 2.53, "mean_Å": 2.87}}, "charge_e": 0.06, "volume_Å³": 15.0, "moment_μB": 0.0, "atoms_near": "P 1.40 -0.95 1.51; Ru -1.16 2.22 -0.38; Ru -0.89 -0.91 -2.22; Ru -0.98 -0.51 2.36; Ru 1.07 -2.19 -0.96; Ru 1.61 2.22 -0.20; Ru 0.33 1.39 -2.46; Ru 2.52 0.18 -1.40; P -2.52 0.49 -1.39; Ru -2.88 0.42 0.81; Ru 1.42 1.30 2.39; Ru -1.36 2.08 2.22; Ru 0.16 -2.88 1.69"}, "at_the_top": {"neighbours": {"P": {"count": 2, "shortest_Å": 2.33, "mean_Å": 2.36}, "Ru": {"count": 7, "shortest_Å": 2.53, "mean_Å": 2.71}}, "charge_e": 0.11, "volume_Å³": 15.3, "moment_μB": 0.0, "atoms_near": "P 1.93 -0.06 1.31; P -1.75 1.00 -1.27; Ru -0.24 0.15 2.51; Ru -0.16 -0.66 -2.47; Ru 1.95 -1.50 -0.90; Ru -0.41 2.59 -0.15; Ru -2.30 1.06 0.97; Ru 0.95 -2.14 1.77; Ru 1.05 1.73 -2.21; Ru -1.61 -2.80 -1.54"}, "moving_most_across_the_top": "the guest", "at_the_end": {"neighbours": {"P": {"count": 1, "shortest_Å": 2.85, "mean_Å": 2.85}, "Ru": {"count": 10, "shortest_Å": 2.51, "mean_Å": 2.7}}, "charge_e": 0.12, "volume_Å³": 14.1, "moment_μB": 0.0}, "jump_Å": 2.25, "neighbours_left_behind": 7, "other_atoms_that_moved_over_1_Å": [], "band": [[0.0, 0.0], [0.1, 0.13], [0.2, 0.36], [0.9], [1.5, 0.62], [2.1, -0.02], [2.2, -0.28], [2.2, -0.55], [2.2, -0.61], [2.2, -0.67]], "moved_with_spin": false, "rise_in_the_cell's_pressure_from_start_to_top_GPa": -0.31, "estimated_change_at_a_relaxed_volume_eV": {"barrier": -0.01}}}], "run_times": ["r²SCAN relaxations and elastic bands in our DFT code, for a hop into a vacancy, 4 runs (99 atoms): 25 to 40 s each on one H200.", "searches for lower electronic states, and single points in r²SCAN, PBEsol and RPBE, in our DFT code, 6 runs (99 to 100 atoms): 35 to 132 s each on one H200.", "r²SCAN relaxation of an element's crystal in our DFT code (2 atoms): 12 s on 8 vCPUs (AMD EPYC).", "PBEsol relaxation of an element's crystal in our DFT code (2 atoms): 9 s on 8 vCPUs (AMD EPYC).", "RPBE relaxation of an element's crystal in our DFT code (2 atoms): 8 s on 8 vCPUs (AMD EPYC).", "searches for lower electronic states, and single points in r²SCAN, PBEsol and RPBE, in our DFT code (100 atoms): 36 s on one H100."]}